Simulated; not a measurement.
{"subject": "Ge with Sn on 3.12% of the Ge sites (1.4×10²¹ cm⁻³)", "series": ["Dopants on 3.12% of the Ge sites of Ge (1.4×10²¹ cm⁻³)", "Sn in Ge"], "host": {"name": "Ge", "space_group": "Fd-3m", "conventional_vectors_ang": {"a": [5.676, 0.0, 0.0], "b": [0.0, 5.676, 0.0], "c": [0.0, 0.0, 5.676]}, "about": "Its lattice was relaxed beforehand in our DFT code, with r²SCAN. Its conduction edge is taken at L, whose valleys hold nearly all of its electrons, though at this lattice most of these methods put the valley at Γ a little lower.", "conduction_edge_at": "L", "valence_edge_at": "Γ"}, "cell": {"about": "One neutral dopant in a periodic cell with the undoped lattice, so the dopants form an ordered array, all of them substitutional, with no pairs, clusters or compensating defects. It doesn't show whether so much can be dissolved, or how much of it would be active in a real sample. In particular, one neutral dopant can't form a negative DX centre by taking another's electron.", "formula": "Ge31Sn", "nearest_dopants_apart_ang": 9.8, "vectors_ang": [[-5.676, 5.676, 5.676], [5.676, -5.676, 5.676], [5.676, 5.676, -5.676]]}, "structure": {"method": "r²SCAN in VASP 6.6.1 (our patched build), on a k-mesh of 3×3×3, through Γ, with our own optimiser. PBEsol first relaxed 6 starts with no symmetry in a cell of 64 atoms: the dopant on its site, with its neighbours moved out or in, with a bond broken in either of two ways, and shaken. r²SCAN then relaxed the lowest few there, each with the symmetry that it nearly had, and the best once more with no symmetry and a bond stretched. The lowest, and up to three others that might be lower at this concentration, were then relaxed in this cell. A form with less symmetry is taken only if it's lower by about 0.03 eV. In r²SCAN, a dopant whose valence differs from the replaced atom's began with a moment, and unless one is given lost it, or was lower without it. A hybrid's own relaxation, which wasn't run, might trap a carrier that this leaves free.", "site": "Ge site, beside 4 Ge", "point_group": "-43m", "keeps_the_site's_symmetry": true, "dopant's_move_ang": 0.0, "bonds_ang": ["Ge 2.585", "Ge 2.585", "Ge 2.585", "Ge 2.585"], "the_replaced_atom's_bonds_ang": ["Ge 2.458", "Ge 2.458", "Ge 2.458", "Ge 2.458"], "atoms_near_the_dopant_ang": ["Sn 0.000 0.000 0.000", "Ge -1.493 1.493 1.493", "Ge -1.493 -1.493 -1.493", "Ge 1.493 -1.493 1.493", "Ge 1.493 1.493 -1.493", "Ge 0.003 2.860 -2.860", "Ge -2.860 2.860 0.003", "Ge -2.860 -0.003 -2.860", "Ge 0.003 -2.860 2.860", "Ge -2.860 0.003 2.860", "Ge 2.860 2.860 -0.003", "Ge 2.860 -0.003 2.860", "Ge -0.003 2.860 2.860", "Ge -0.003 -2.860 -2.860", "Ge 2.860 0.003 -2.860", "Ge 2.860 -2.860 0.003", "Ge -2.860 -2.860 -0.003"]}, "lattice_strain": {"method": "r²SCAN in VASP 6.6.1 (our patched build): the doped cell's stress, less the undoped cell's and corrected for the plane waves' cutoff and the forces left on its atoms, over the host's stiffness. This is the strain that would free the cell, to first order, averaged over the dopant's orientations. It includes the free carriers' own effect. The bands below are at the undoped lattice, and the gap's further change is the undoped host's under this strain, in r²SCAN.", "known_error": "Against measured lattices, for 17 dopants in Si, Ge, diamond, GaAs, GaSb and two oxides, the median error in the strain over the dopants' density was 0.25 Å³, or 9%, with every sign right, which passed our check. In those oxides, Nb's in SrTiO₃ was 1% too large, and Sn's in In₂O₃ 37% too small. It has no layered host.", "mean_linear_strain_percent": 0.502, "linear_strain_over_the_dopants'_density_ang3": 3.67, "gap's_further_change_eV": -0.051}, "bands": {"method": "Each method is a self-consistent run in VASP 6.6.1 (our patched build) on the structure above, with a Gaussian smearing of 0.08 eV and no spin–orbit coupling. Our own script unfolds its orbitals by projecting them on the host's Bloch states. A doped cell's band edge is where most of the weight of the host's edge state has gone, so the dopant's own states may lie in the gap beyond it. Where the dopant splits degenerate states, an edge or valley is the mean of those that fold onto one k-point of the cell. Changes are from the same cell with no dopant, and an edge's own shift is against the mean potential at the cores of the host's atoms beyond the dopant's neighbours. A share on an atom is that of the weight within all the atoms' spheres. Carriers count as free where over half of their orbital (or 35%, if that gives a whole number of them) lies on the host's few states nearest the edge, or nearly all on its nearest dozen, and the edge itself holds some. Two filled orbitals that share one such state evenly count as one. The plane waves reach 330 eV, with the PAW files Ge_GW and Sn_d. The array folds host states near the conduction edge onto each other, and the dopant's self-consistent potential mixes them. The scattering potential is the root-mean-square matrix element between those that first become nearly level, about 0.03 eV from the edge and 1.11 Å⁻¹ apart, times the cell's volume. Where a second band is nearly level at the same wavevector, the mean includes the element with it too, which may be zero by symmetry. In the Born approximation the rate of scattering between them goes as its square. It isn't a mobility, and says nothing of scattering between other states. It's left out where the dopant mixes them strongly with further levels.", "known_error": "It missed our check on the differences between one host's dopants. In our tests on F in ZnO and Al in Si, a cutoff of 620 eV with finer grids moved the meta-GGAs' change of gap, Fermi level and mass by at most 1%. For Al in 54 atoms of Si, a finer k-mesh moved HSE06's by 3%, 1% and under 1%. The array's shape matters. For 147 dopants in two shapes of cell, scaled to one concentration, r²SCAN's change of gap differed by a median of 0.012 eV (28% of it), and for one in ten by over 0.04 eV, or more than its own size.", "HSE06, a screened hybrid": {"k_mesh": "2×2×2, shifted off Γ", "spin": "It was run without spin.", "outcome": "It gives no free carriers.", "undoped_gap_eV": 0.733, "gap_change_eV": 0.001, "conduction_edge": {"shift_eV": 0.038, "weight_kept_percent": 97, "on_the_dopant_percent": 2.4, "split_between": [{"shift_eV": -0.009, "weight_percent": 74}, {"shift_eV": 0.189, "weight_percent": 23}]}, "valence_edge": {"shift_eV": 0.037, "weight_kept_percent": 98, "on_the_dopant_percent": 4.5}, "gap_between_the_cell's_filled_and_empty_bands_at_the_k_points_run_eV": 0.686, "next_valleys": [{"band": "conduction", "at": "Γ", "from_the_edge_when_undoped_eV": -0.047, "change_eV": 0.02}, {"band": "conduction", "at": "0.81 of the way from Γ to X", "from_the_edge_when_undoped_eV": 0.323, "change_eV": -0.038}], "conduction_band_at_the_level_that_one_electron_for_each_dopant_would_reach": {"slope_over_the_undoped_band's": 1.0, "at_each_pair_of_k_points": [1.0, 1.0, 0.99, 0.99], "with_only_the_seven_nearest_put_down_to_the_array": 0.99, "with_the_array's_own_slowing": 0.98, "weight_kept_percent": 98, "on_the_dopant_percent": 2.9, "mostly_in_its_shell": "p", "on_the_replaced_atom_when_undoped_percent": 3.1}, "scattering_potential_for_electrons_eV_ang3": 36.0, "notes": ["In this method the undoped conduction band has another state 0.03 eV further into the gap than the edge that is followed, and so a narrower gap than is given."]}, "r²SCAN, a meta-GGA": {"k_mesh": "6×6×6, shifted off Γ", "spin": "It was run without spin.", "outcome": "It gives no free carriers.", "undoped_gap_eV": 0.448, "gap_change_eV": -0.002, "conduction_edge": {"shift_eV": 0.038, "weight_kept_percent": 97, "on_the_dopant_percent": 2.3, "split_between": [{"shift_eV": -0.009, "weight_percent": 74}, {"shift_eV": 0.187, "weight_percent": 23}]}, "valence_edge": {"shift_eV": 0.039, "weight_kept_percent": 98, "on_the_dopant_percent": 4.6}, "gap_between_the_cell's_filled_and_empty_bands_at_the_k_points_run_eV": 0.4, "next_valleys": [{"band": "conduction", "at": "Γ", "from_the_edge_when_undoped_eV": -0.062, "change_eV": 0.02}, {"band": "conduction", "at": "0.81 of the way from Γ to X", "from_the_edge_when_undoped_eV": 0.346, "change_eV": -0.035}], "conduction_band_at_the_level_that_one_electron_for_each_dopant_would_reach": {"slope_over_the_undoped_band's": 1.0, "at_each_pair_of_k_points": [1.0, 1.0, 0.99, 0.99], "with_only_the_seven_nearest_put_down_to_the_array": 0.99, "with_the_array's_own_slowing": 0.98, "weight_kept_percent": 98, "on_the_dopant_percent": 2.8, "mostly_in_its_shell": "p", "on_the_replaced_atom_when_undoped_percent": 3.1}, "scattering_potential_for_electrons_eV_ang3": 35.0, "notes": ["In this method the undoped conduction band has another state 0.06 eV further into the gap than the edge that is followed, and so a narrower gap than is given."]}, "TASK, a meta-GGA made for band gaps": {"k_mesh": "6×6×6, shifted off Γ", "spin": "It was run without spin.", "outcome": "It gives no free carriers.", "undoped_gap_eV": 0.785, "gap_change_eV": -0.007, "conduction_edge": {"shift_eV": 0.036, "weight_kept_percent": 97, "on_the_dopant_percent": 2.3, "split_between": [{"shift_eV": -0.012, "weight_percent": 73}, {"shift_eV": 0.187, "weight_percent": 23}]}, "valence_edge": {"shift_eV": 0.043, "weight_kept_percent": 98, "on_the_dopant_percent": 4.5}, "gap_between_the_cell's_filled_and_empty_bands_at_the_k_points_run_eV": 0.725, "next_valleys": [{"band": "conduction", "at": "Γ", "from_the_edge_when_undoped_eV": -0.077, "change_eV": 0.023}, {"band": "conduction", "at": "0.81 of the way from Γ to X", "from_the_edge_when_undoped_eV": 0.439, "change_eV": -0.039}], "conduction_band_at_the_level_that_one_electron_for_each_dopant_would_reach": {"slope_over_the_undoped_band's": 1.0, "at_each_pair_of_k_points": [1.0, 1.01, 1.0, 1.0], "with_only_the_seven_nearest_put_down_to_the_array": 0.99, "with_the_array's_own_slowing": 0.98, "weight_kept_percent": 97, "on_the_dopant_percent": 2.6, "mostly_in_its_shell": "p", "on_the_replaced_atom_when_undoped_percent": 3.1}, "scattering_potential_for_electrons_eV_ang3": 36.0, "notes": ["The cell's own gap is narrower than that between these edges, since other states lie between them.", "In this method the undoped conduction band has another state 0.08 eV further into the gap than the edge that is followed, and so a narrower gap than is given."]}, "LAK, a meta-GGA made for gaps and bonding": {"k_mesh": "6×6×6, shifted off Γ", "spin": "It was run without spin.", "outcome": "It gives no free carriers.", "undoped_gap_eV": 0.754, "gap_change_eV": -0.007, "conduction_edge": {"shift_eV": 0.035, "weight_kept_percent": 96, "on_the_dopant_percent": 2.2, "split_between": [{"shift_eV": -0.011, "weight_percent": 74}, {"shift_eV": 0.186, "weight_percent": 23}]}, "valence_edge": {"shift_eV": 0.042, "weight_kept_percent": 98, "on_the_dopant_percent": 4.9}, "gap_between_the_cell's_filled_and_empty_bands_at_the_k_points_run_eV": 0.702, "next_valleys": [{"band": "conduction", "at": "Γ", "from_the_edge_when_undoped_eV": 0.032, "change_eV": 0.011}, {"band": "conduction", "at": "0.81 of the way from Γ to X", "from_the_edge_when_undoped_eV": 0.301, "change_eV": -0.032}], "conduction_band_at_the_level_that_one_electron_for_each_dopant_would_reach": {"slope_over_the_undoped_band's": 1.0, "at_each_pair_of_k_points": [1.0, 1.0, 1.0, 1.0], "with_only_the_seven_nearest_put_down_to_the_array": 0.99, "with_the_array's_own_slowing": 0.98, "weight_kept_percent": 97, "on_the_dopant_percent": 2.9, "mostly_in_its_shell": "p", "on_the_replaced_atom_when_undoped_percent": 3.1}, "scattering_potential_for_electrons_eV_ang3": 35.0}, "agreement": "The methods agree on the number of free carriers. At the undoped lattice the gap changes by no more than 0.01 eV in HSE06, r²SCAN, TASK and LAK."}, "run_times": ["PBEsol relaxation of a doped cell in VASP, 6 runs (64 atoms): 230 to 342 s each on 8 vCPUs (AMD EPYC).", "r²SCAN relaxation of a doped cell in VASP (64 atoms): 286 s on 16 vCPUs (AMD EPYC).", "r²SCAN relaxation of a doped cell in VASP (64 atoms): 527 s on 32 vCPUs (AMD EPYC).", "r²SCAN relaxation of a doped cell in VASP (32 atoms): 426 s on 8 vCPUs (AMD EPYC).", "r²SCAN stress of the doped cell in VASP (32 atoms): 185 s on 8 vCPUs (AMD EPYC).", "r²SCAN stress of the undoped cell in VASP (32 atoms): 370 s on 8 vCPUs (AMD EPYC).", "r²SCAN bands of the doped cell in VASP (32 atoms): 238 s on 16 vCPUs (Intel Xeon).", "r²SCAN bands of the undoped cell in VASP (32 atoms): 237 s on 16 vCPUs (AMD EPYC).", "TASK bands of the doped cell in VASP (32 atoms): 232 s on 16 vCPUs (AMD EPYC).", "TASK bands of the undoped cell in VASP (32 atoms): 275 s on 16 vCPUs (Intel Xeon).", "LAK bands of the doped cell in VASP (32 atoms): 261 s on 16 vCPUs (AMD EPYC).", "LAK bands of the undoped cell in VASP (32 atoms): 324 s on 16 vCPUs (AMD EPYC).", "HSE06 bands of the doped cell in VASP (32 atoms): 662 s on 16 vCPUs (AMD EPYC).", "HSE06 bands of the undoped cell in VASP (32 atoms): 682 s on 16 vCPUs (Intel Xeon)."]}